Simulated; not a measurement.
{"formula": "Ag8GeS6", "space_group": "Pna2_1", "property": "relaxed structure and ground state", "method": {"name": "PBEsol", "program": "VASP 6.6.1", "in_general": "The crystal is relaxed with density functional theory in VASP, a plane-wave PAW code, using PBEsol, a GGA functional, with spin. DFT starts from a learned potential's guess (PET-MAD or PET-OMat) where that lies near the starting structure, and from the starting structure too where the guess goes far. A few collinear magnetic orders are tried wherever a moment survives, and the relaxation keeps the starting symmetry unless such an order lowers it. All this is at 0 K, for perfectly ordered crystals, without zero-point energy, spin–orbit coupling, a Hubbard U or long-range dispersion forces. VASP gives the energies, forces and stresses, and our own optimiser moves the atoms and the cell, with the stress corrected for the finite cutoff."}, "structure": {"cell": {"a": 14.929, "b": 7.358, "c": 10.469}, "sites": [["Ag", "4a", 0.013, 0.0236, 0], ["Ag", "4a", 0.0606, 0.2382, 0.2216], ["Ag", "4a", 0.0669, 0.5844, 0.8979], ["Ag", "4a", 0.0922, 0.6109, 0.5843], ["Ag", "4a", 0.133, 0.2837, 0.7544], ["Ag", "4a", 0.2215, 0.0122, 0.9685], ["Ag", "4a", 0.2303, 0.8836, 0.5678], ["Ag", "4a", 0.2412, 0.6452, 0.7871], ["Ge", "4a", 0.1233, 0.7341, 0.2343], ["S", "4a", 0.0025, 0.7278, 0.1103], ["S", "4a", 0.1141, 0.8418, 0.752], ["S", "4a", 0.1186, 0.2801, -0.0096], ["S", "4a", 0.1216, 0.4949, 0.3646], ["S", "4a", 0.1282, 0.9794, 0.3604], ["S", "4a", 0.242, 0.7323, 0.1069]], "relaxed_in": "PBEsol", "starting_structure": "a measured one from the Crystallography Open Database", "before_relaxation": {"space_group": "Pna2_1", "cell": {"a": 15.149, "b": 7.476, "c": 10.589}, "sites": [["Ag", "4a", 0.0169, 0.0104, 0], ["Ag", "4a", 0.0622, 0.2257, 0.2348], ["Ag", "4a", 0.0677, 0.5617, 0.9165], ["Ag", "4a", 0.0813, 0.5908, 0.5939], ["Ag", "4a", 0.127, 0.2231, 0.7741], ["Ag", "4a", 0.2237, 0, 0.9797], ["Ag", "4a", 0.2273, 0.8842, 0.5822], ["Ag", "4a", 0.2412, 0.6277, 0.8034], ["Ge", "4a", 0.1243, 0.7285, 0.2495], ["S", "4a", 0.0046, 0.73, 0.1295], ["S", "4a", 0.1136, 0.8131, 0.763], ["S", "4a", 0.1224, 0.2668, 0.009], ["S", "4a", 0.1225, 0.49, 0.3725], ["S", "4a", 0.1274, 0.9684, 0.3741], ["S", "4a", 0.2418, 0.7335, 0.1275]]}}, "values": {"volume_Å3_per_atom": 19.17, "density_g_per_cm3": 6.51, "formation_energy_eV_per_atom": -0.137, "band_gap_eV": 0.54, "least_direct_gap_eV": 0.54, "magnetic_order": "none"}, "measured": ["Measured at an unlisted temperature: a = 15.149 Å, b = 7.476 Å and c = 10.589 Å (Eulenberger, Monatshefte für Chemie - Chemical Monthly, 1977; COD 9009692). The relaxed volume is 4.1% smaller. In the measured cell, the relaxed fractional coordinates put the farthest atom 0.47 Å from its measured place. One Ag atom's 3 nearest Ag in the measured crystal lie at a mean of 3.10 Å, and in the relaxed one the same atoms lie at a mean of 2.93 Å. Either the calculation or the measurement may be at fault, since published coordinates are often much less sure than the cell."], "notes_on_the_results": {"notes": ["Relaxed Ag₈GeS₆: space group Pna2_1, 60 atoms in the primitive cell, 19.17 Å³ per atom, 6.51 g/cm³", "Neighbours: Ag1 has 5 S (3 at 2.46 to 2.56 and 2 at 3.29 to 3.40 Å) and 3 Ag (1 at 2.89, 1 at 3.13 and 1 at 3.24 Å). Ag2 has 4 S at 2.58 to 2.69 Å and 4 Ag at 2.89 to 3.11 Å. Ag3 has 4 S at 2.53 to 2.90 Å and 3 Ag (1 at 2.85, 1 at 2.88 and 1 at 2.96 Å) [AgS₄, with angles of 80 to 143°]. Ag4 has 3 S (1 at 2.46, 1 at 2.49 and 1 at 2.88 Å, the nearest two 150° apart) and 5 Ag at 2.88 to 3.12 Å [1 more S at 3.39 Å]. Ag5 has 4 S (3 at 2.45 to 2.52 and 1 at 3.26 Å) and 4 Ag at 2.85 to 3.28 Å. Ag6 has 4 S (3 at 2.51 to 2.58 and 1 at 3.05 Å) and 3 Ag (1 at 3.01, 1 at 3.12 and 1 at 3.13 Å) [AgS₄, with angles of 94 to 131°]. Ag7 has 4 S at 2.51 to 2.75 Å and 3 Ag (1 at 2.88, 1 at 2.89 and 1 at 3.01 Å) [AgS₄, with angles of 88 to 143°]. Ag8 has 4 S (2 at 2.41 to 2.42 and 2 at 3.39 to 3.41 Å, the nearest two 169° apart) and 6 Ag at 2.88 to 3.31 Å [1 more S at 3.59 Å]. Ge has 4 S (2 at 2.22, 1 at 2.23 and 1 at 2.24 Å) [GeS₄ tetrahedron, angles 106 to 113°]. S1 and S5 have 1 Ge at 2.22 to 2.24 Å and 4 Ag at 2.42 to 2.88 Å. S2 has 9 Ag (5 at 2.41 to 2.69 and 4 at 3.05 to 3.40 Å). S3 has 6 Ag at 2.46 to 2.59 Å. S4 has 1 Ge at 2.23 Å and 5 Ag (3 at 2.49 to 2.58, 1 at 2.90 and 1 at 3.39 Å). S6 has 1 Ge at 2.22 Å and 3 Ag (1 at 2.45, 1 at 2.54 and 1 at 2.63 Å). The shortest Ag–Ge distance is 3.64 Å.", "DFT ends in this structure both from the starting structure and from a learned potential's guess.", "Formation energy: −0.137 eV per atom, from fcc Ag (space group Fm-3m), Ge (space group Fd-3m) and orthorhombic S₈ (space group Fddd).", "Magnetism: no moments survive from a start with parallel spins.", "Band gap (PBEsol): 0.54 eV, direct, at Γ."]}, "run_times": {"this_calculation": ["The learned potential PET-MAD, first guess at the structure, which DFT may not use (60 atoms): 21 s on 4 vCPUs (AMD EPYC).", "VASP, PBEsol single point, 5 runs (60 atoms): from 10 min (4 k-points, spin-polarised, light settings) to 36 min (32 k-points) on 32 vCPUs (AMD EPYC), summing to 1.9 h.", "The learned potential PET-OMat, finite-difference Hessian to precondition DFT's relaxation, 2 runs (60 atoms): 24 s each on 4 vCPUs (AMD EPYC).", "VASP, PBEsol relaxation, 2 runs (60 atoms): 65 min (4 k-points, 9 steps) and 2.4 h (12 k-points, 11 steps) on 32 vCPUs (AMD EPYC).", "VASP, PBEsol single point with band energies (60 atoms, 16 k-points, bands at 72 k-points): 2.2 h on 32 vCPUs (AMD EPYC).", "Together these used 244 vCPU-hours."]}}